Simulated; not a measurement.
{"formula": "Mg2GeO4", "space_group": "Pnma", "property": "point defect", "of": {"defect": "interstitial Ge"}, "method": {"name": "HSE06 supercell at one k-point, with the atoms held where r²SCAN left them after a search in PBEsol, and corrected for its size", "program": "VASP 6.6.1, with our DFT code for the band gap and the permittivities, and pydefect 0.10.1 for the correction", "known_error": "This sort of defect wasn't checked systematically, but donors' levels deeper than 0.1 eV were 0.3 eV from measured ones on average, and anion vacancies' 0.5 eV."}, "notes": ["Charges from +4 to 0 were calculated, in a supercell of 112 atoms whose images lie 11.5 Å apart. There, at one mean-value k-point, away from Γ, VASP relaxed 19 defect structures with PBEsol, and then, with r²SCAN, the best at each charge that the defect held. A relaxation stops, often at its first step in the second functional, once it is predicted to gain under 4 meV more in the first or 8 meV in the second, and that gain is counted. One that runs out of steps may have up to 50 meV left. The size correction (after Kumagai and Oba) uses a static permittivity of 7.4 to 7.7 by axis.", "Each charge's spin was chosen in PBEsol, at a k-point that splits degenerate levels, so a higher one may be the true one. Only its likeliest places were calculated, so a lower one may have been missed. Only the nearest neighbours are listed, so longer bonds may be left out.", "The remaining notes are on the crystal's structure and ground state.", "A real form can lie above another if it is made at high pressure or temperature. DFT can also misrank two forms, as r²SCAN puts rutile above anatase, and hcp Co above bcc.", "The gap in r²SCAN is typically 20 to 30% too narrow, by our tests."], "caution": "Some of these results are doubtful; see the notes after them.", "values": {"host_band_gap_eV": 5.47, "stable_charges": null, "transition_levels": [{"charges": "+4/+3", "above_valence_band_eV": null, "below_conduction_band_eV": null}, {"charges": "+3/+2", "above_valence_band_eV": null, "below_conduction_band_eV": null}, {"charges": "+2/0", "above_valence_band_eV": 4.22, "below_conduction_band_eV": 1.26}]}, "structure": {"cell": {"a": 10.292, "b": 6.023, "c": 4.913}, "sites": [["Mg", "4a", 0, 0, 0], ["Mg", "4c", 0.2243, 0.25, 0.4928], ["Ge", "4c", 0.4053, 0.25, 0.9356], ["O", "4c", 0.06, 0.25, 0.7292], ["O", "4c", 0.4082, 0.25, 0.2883], ["O", "8d", 0.1647, 0.521, 0.2661]], "relaxed_in": "r²SCAN", "starting_structure": "a calculated one from the Materials Project"}, "ground_state": {"method": "r²SCAN", "program": "our DFT code", "energy_above_hull_meV_per_atom": 18, "magnetic_order": "none"}, "notes_on_the_results": {"notes": ["VASP then ran HSE06 on five of the defect's structures and on the perfect cell, with the atoms held. Those are the states that were stable in r²SCAN or might become so, and the hybrid hasn't tested any other charge. The valence-band top is the perfect cell's highest level, moved by r²SCAN's step from its k-point to the true top, and the gap of 5.5 eV is HSE06's by our DFT code.", "The study in r²SCAN has these doubts. A separate search, for the crystal's doping limits, found this defect lower, with a formation energy at the valence-band top of −5.92 eV at a charge of +4. So which charges are stable isn't settled, nor is any level or energy that this undercuts. The hybrid ran only on its structures, so a level beside a charge of +4 and +3 isn't settled here either.", "As the Fermi level rises through the gap, the defect's charge seems to go from +4 to +3, then +2, then 0. (+4/+3) isn't settled, and came out 1.37 eV above the valence-band top and 4.10 eV below the conduction-band bottom. (+3/+2) isn't settled, and came out 1.83 eV above the valence-band top and 3.64 eV below the conduction-band bottom. (+2/0) lies 4.22 eV above the valence-band top and 1.26 eV below the conduction-band bottom. It takes more than one electron at once (negative U), and there the charge +1 lies 0.18 eV higher. No negative state was found to be stable in the gap.", "Counting from the valence-band top, the study from r²SCAN's energies, in the same gap, has (+4/+3) at 1.34 eV; (+3/+2) at 1.93 eV; (+2/0) at 4.21 eV. Not all of that study's levels are settled.", "At a charge of +2, it has 4 O at 1.96 to 2.11 Å, and one Mg atom has moved 1.4 Å away from it. At a charge of +3, with one unpaired electron and 77% of the atoms' spin on one Ge and two O, it has 4 O at 1.87 to 1.92 Å, and one Mg atom has moved 1.5 Å away from it. At a charge of 0, it has 3 O at 2.04 to 2.25 Å and 1 Ge at 2.35 Å. At a charge of +4, it has 6 O at 1.90 to 2.02 Å, and 2 O atoms have moved 0.8 Å towards it.", "No run was made at a negative charge, since the search stops where PBEsol shows no level of the defect's own for more electrons, so such a state isn't ruled out.", "HSE06 often makes so wide a gap too narrow, by a few tenths of an eV or, in the widest, by over 2 eV, so levels may lie further from one edge or both than is given, and one just inside the true gap may be missed.", "The remaining notes are on the crystal's structure and ground state.", "The crystal lies 18 meV per atom above another structure of this formula, a measured one (COD 9010486) in space group Fd-3m."]}, "run_times": {"this_property": ["Our DFT code, r²SCAN single point (28 atoms, 36 k-points): 12 s on 4 vCPUs (AMD EPYC).", "Our DFT code, HSE06 single point (28 atoms, 16 k-points): 42 s on 16 vCPUs (AMD EPYC).", "Our DFT code, r²SCAN single point with band energies (28 atoms, 64 k-points, bands at 4 k-points): 22 s on 4 vCPUs (AMD EPYC).", "Our DFT code, r²SCAN DFPT Γ-point phonons, permittivity and Born charges with their ground state (28 atoms, 36 k-points, further k-points of its own for the field's response): 74 s on 16 vCPUs (AMD EPYC).", "pydefect, finite-size charge corrections, 22 runs: 2 to 3 s each on 4 vCPUs, summing to 52 s.", "Its runs, timed or not, include those on the perfect crystal, and the semilocal search for the defect's structures."]}}